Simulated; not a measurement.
{"formula": "BaCaMgSn2", "space_group": "I-4m2", "property": "Mössbauer parameters", "of": {"nucleus": "119Sn"}, "method": {"name": "r²SCAN", "program": "dft", "known_error": "In our tests its isomer shifts missed 27 measured ones by 0.12 mm/s on average, and its splittings were typically a quarter off, and too large for tin(II)."}, "notes": ["The parameters are for atoms at rest. Velocities are for the γ ray of 23.87 keV. The splitting has the sign of eQVzz, for the excited level's tabulated quadrupole moment Q of −132 mb (Stone, IAEA, INDC(NDS)-0833, 2021).", "The isomer shift is against CaSnO₃ or SnO₂, from the density at the nucleus by a straight line that is fitted to the measured shifts of 27 sites. How well it ranks similar crystals hasn't been tested.", "Spin–orbit coupling is left out, which can move the gradients at and beside Sn. In our tests it moved some heavy elements' by next to nothing, and Bi's in Bi₂Se₃ by over half."], "values": {"sites": {"Sn": {"isomer_shift_mm_per_s": 1.92, "quadrupole_splitting_mm_per_s": 1.97, "Vzz_1e21_V_per_m2": -22.3, "asymmetry": 0.65, "Vzz_axis": "at right angles to c"}}}, "structure": {"cell": {"a": 5.057, "c": 12.905}, "sites": [["Ba", "2a", 0, 0, 0], ["Ca", "2c", 0, 0.5, 0.25], ["Mg", "2d", 0, 0.5, 0.75], ["Sn", "4e", 0, 0, 0.3875]], "relaxed_in": "r²SCAN", "starting_structure": "a calculated one from the Alexandria database"}, "ground_state": {"method": "r²SCAN", "program": "dft", "energy_above_hull_meV_per_atom": 89, "magnetic_order": "none"}, "notes_on_the_results": {"notes": ["By Löwdin's projections, Sn's valence shell holds 1.47 s and 3.47 p electrons, of which the p orbital along the axis of Vzz holds 1.33 electrons, and the two across it 1.07 each on average. These counts move charge from anions to cations, so they compare only between sites with like neighbours, and to about 0.03 electron. In our tests such counts followed large changes of a gradient, but not always those of about 10%. In a few test crystals an s electron was worth about +3.6 mm/s of shift, and a p electron −0.4."]}, "run_times": {"this_property": ["r²SCAN single point with electric field gradients (5 atoms, 3,087 k-points): 11 s on 16 vCPUs (AMD EPYC).", "r²SCAN single point with electric field gradients (5 atoms, 1,125 k-points): 17 s on 4 vCPUs (AMD EPYC).", "r²SCAN single point (5 atoms, 576 k-points): 16 s on 4 vCPUs (AMD EPYC).", "Together these used 5.1 vCPU-minutes."]}}